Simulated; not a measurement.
{"formula": "Y2Fe17C3", "space_group": "R-3m", "property": "surface energy and work function", "of": {"face": "(0 1 -1 2)", "terminations": ["3 Fe, with 2 Fe at 0.43 Å beneath it as cut", "Fe3C, with 3 Fe at 0.94 Å beneath it as cut"]}, "method": {"name": "r²SCAN on a slab", "program": "dft", "known_error": "In our r²SCAN tests on four faces of Fe and Ni, work functions were 0.25 to 1.0 eV too low, and Fe's mean surface energy matched measurement; other magnets' are untested."}, "notes": ["The slab was started in the crystal's magnetic order, and no other was tried at the face.", "The surface stress is rough: in our test on one face of a metal, it went from 0.8 to 1.9 N/m with the mesh and the thickness.", "The moments are sizes, for each element's outermost atoms, however deep those lie. Each is within a sphere whose radius is about 0.4 of its atom's shortest bond, so a change in that bond at the face changes the value by that alone.", "The cut breaks 45.6 Fe–Fe (2.41 to 2.75 Å), 7.0 Y–Fe (3.15 Å), 1.8 Fe–C (1.93 Å) and 1.8 Y–C (2.52 Å) bonds per nm², for the two new faces together.", "The slab's two sides differ, so its energy and stress are their means, and any pair of numbers is in the order of the terminations.", "The slab is bare and stoichiometric. A learned potential (PET-OMat) chose its cut and starting positions, from which r²SCAN relaxed it, with its middle held. A reconstruction may have been missed, and no other thickness was tried.", "The remaining notes are on the crystal's structure and ground state.", "r²SCAN puts the magnetic metals Cr, Fe and Co too low in energy beside many of their compounds, so one that has been made can seem unstable, most of all where that element is among its competing phases.", "r²SCAN can give a metal moments that are too large, or that the real one lacks, and can choose the wrong order."], "structure": {"cell": {"a": 8.713, "c": 12.534}, "sites": [["Y", "6c", 0, 0, 0.3419], ["Fe", "6c", 0, 0, 0.0961], ["Fe", "9d", 0.5, 0, 0.5], ["Fe", "18f", 0.2835, 0, 0], ["Fe", "18h", 0.1626, 0.8374, 0.1795], ["C", "9e", 0.5, 0, 0]], "relaxed_in": "r²SCAN", "starting_structure": "a calculated one from the Materials Project", "slab": {"atoms": 66, "thickness_A": 14.5, "surface_cell": {"a": 6.54, "b": 8.71, "gamma": 90.0}}}, "values": {"mean_surface_energy_J_per_m2": 2.33, "work_function_eV": [3.81, 4.13], "mean_tensile_surface_stress_averaged_over_directions_N_per_m": 0.9, "outer_atoms_move_out_from_slab_middle_A": [{"Fe": -0.08}, {"Fe": -0.04, "C": -0.01}], "moment_within_spheres_of_topmost_atoms_μB": [{"Fe": {"least": 2.6, "greatest": 3.1}}, {"Fe": {"least": 2.6, "greatest": 3.19}}], "their_moment_within_spheres_in_the_crystal_μB": [{"Fe": {"least": 2.52, "greatest": 3}}, {"Fe": {"least": 2.35, "greatest": 2.85}}]}, "ground_state": {"method": "r²SCAN", "program": "dft", "energy_above_hull_meV_per_atom": 49, "magnetic_order": "ferromagnetic"}, "run_times": {"this_property": ["The learned potential PET-OMat, first guess at the structure, which DFT may not use (22 atoms): 9 s on 4 vCPUs (AMD EPYC).", "The learned potential PET-OMat, screening and relaxations of candidate slabs, 3 runs (at most 96 atoms): from 51 s (1 face) to 4.2 min (9 faces) on 16 vCPUs (AMD EPYC), summing to 6.8 min.", "r²SCAN relaxation in a fixed cell, 4 runs (spin-polarised, cell with vacuum, 5 steps): from 5.0 min (44 atoms, 36 k-points) to 11 min (88 atoms, 20 k-points) on 16 vCPUs (Intel Xeon), summing to 32 min.", "r²SCAN single point, 8 runs (spin-polarised): from 3.4 min (44 atoms, 81 k-points, cell with vacuum) to 16 min (88 atoms, 42 k-points, cell with vacuum) on 16 vCPUs (Intel Xeon), summing to 60 min.", "Together these used 27 vCPU-hours.", "These runs were for 4 cuts of its faces together."]}}